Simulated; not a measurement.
{"formula": "Fr3Ni2O4", "space_group": "P2_1/m", "property": "magnetic ground state among collinear orders", "method": {"name": "r²SCAN+U (U = 2.4 eV on Ni)", "program": "dft", "known_error": "On oxides and halides with a U in our tests, it told rightly whether a magnet has a net moment or is an antiferromagnet in 158 of 184, missed measured ordered moments by 0.3 μB on average, and gave an order to 10 of 11 that really have none."}, "notes": ["The moments are spins alone, and a site's is that within a sphere whose radius is about 0.4 of its atom's shortest bond.", "A label such as Ni1 counts that element's sites, in the structure's order.", "The values with spin–orbit coupling rest on a further run, with no atom moved and the spins started along c. All the others leave it out.", "Nearly all the compounds of Fr from which the hull is built are copies of like elements' compounds, so a missing competing phase is likelier than usual.", "In our tests on oxides, the gap in r²SCAN with a U missed measured ones by 0.5 eV on average, and was about as often too wide as too narrow.", "With a U, an order of the d orbitals can distort a crystal far more than it really does."], "caution": "Some of these results are doubtful; see the notes after them.", "values": {"magnetic_order": "ferromagnetic", "kind_of_order_is_decided_in_this_method": false, "net_moment_μB_per_formula_unit": 1.0, "magnetisation_T": 0.062, "site_moments_μB": {"Ni1": 0.79, "Ni2": 0.05, "O2": 0.09, "O1": -0.04}, "with_spin_orbit": {"sizes_of_spin_moments_μB": {"Ni": {"from": 0.05, "to": 0.79}}, "net_spin_moment_μB_per_formula_unit": 1.0}, "without_it_on_the_same_k_points": {"sizes_of_spin_moments_μB": {"Ni": {"from": 0.05, "to": 0.79}}, "net_spin_moment_μB_per_formula_unit": 1.0}, "list_of_orders": [{"order": "spins opposed in none of the Ni1–Ni1 pairs at 5.53 Å, none at 6.14 Å and all at 6.18 Å", "energy_meV_per_magnetic_atom": -0.5}, {"order": "spins opposed in none of the Ni1–Ni1 pairs at 5.53 Å, all at 6.14 Å and none at 6.18 Å", "energy_meV_per_magnetic_atom": -0.4}, {"order": "spins opposed in none of the Ni1–Ni1 pairs at 5.53 Å, all at 6.14 Å and all at 6.18 Å", "energy_meV_per_magnetic_atom": -0.3}, {"order": "parallel spins", "energy_meV_per_magnetic_atom": 0}, {"order": "spins opposed in all of the Ni1–Ni1 pairs at 5.53 Å, none at 6.14 Å and all at 6.18 Å", "energy_meV_per_magnetic_atom": 1.8}]}, "structure": {"cell": {"a": 6.138, "b": 11.054, "c": 6.181, "beta": 116.07}, "sites": [["Fr", "2e", 0.3048, 0.25, 0.6971], ["Fr", "4f", 0.3393, 0.5797, 0.659], ["Ni", "2a", 0, 0, 0], ["Ni", "2e", 0.9649, 0.25, 0.05], ["O", "4f", 0.1467, 0.1189, 0.2394], ["O", "4f", 0.2162, 0.6195, 0.144]], "relaxed_in": "r²SCAN+U (U = 2.4 eV on Ni)", "starting_structure": "a guess, made by putting other elements into another crystal's structure, with its cell estimated from like compounds, by learned potentials and a fit to DFT's volumes"}, "ground_state": {"method": "r²SCAN+U", "program": "dft", "energy_above_hull_meV_per_atom": 13}, "notes_on_the_results": {"notes": ["By their coarse meshes of k-points, the list's energies can be several meV off.", "The crystal's relaxation began in space group Cmcm with 18 atoms in the primitive cell, and didn't keep that symmetry.", "The magnetic order is undecided, since the lowest states are too close to rank with confidence. One of them has opposed spins and no net moment, and the values are for another.", "No state is clearly lower than this one, of those found from 18 collinear starts. The list's distances and energies, per magnetic atom, are from rougher runs with fewer k-points, on the structure relaxed from parallel spins. With the full k-points, and relaxed only where that promised a gain, the best other state lies 0.2 meV per magnetic atom lower. That is so slight that parallel spins are shown by convention. The gap depends on the order: in r²SCAN+U and on the same k-points, another state, with opposed spins and no net moment, has a gap that is 0.06 eV wider. The list leaves out further states, from +0.7 up. The atoms that count as magnetic here are half of the Ni.", "The electrons with a U may settle in several states, and this is the lowest that a search found in this cell. The orbitals with a U have less symmetry than the starting structure, and the atoms were free to follow. A run that starts from free atoms' orbitals, with high parallel spins, ends instead in a metal. Before DFT's relaxation, which may have begun from a structure that a learned potential had relaxed, that lies 12 meV per atom above the lowest state that a search of the orbitals finds."]}}